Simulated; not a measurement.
{"reaction": "[Al(H₂O)₆]³⁺ + NCS⁻ ⇌ [Al(NCS)(H₂O)₅]²⁺ + H₂O", "what": "Binding of NCS⁻, to give Al(III) with 1 × thiocyanate, at a net charge of +2", "ligand": {"name": "thiocyanate", "as_a_neutral_molecule": "HNCS", "SMILES_without_its_movable_protons,_and_with_its_donors_numbered": "[S-:1]C#[N:2]"}, "about": "An equilibrium in water at 25 °C and infinite dilution, of the sort that decides what wet etches, cleans and polishes dissolve and keep in solution. A complex here has one central atom, and is given in its lowest form found, with whatever number of bound waters that has. Ions and ligands are crossed to fill series, so many of these species would really precipitate, polymerise or react further, or form too slowly to be seen, and none of that is considered.", "series": ["Binding of NCS⁻, to give M(III) with 1 × thiocyanate, at a net charge of +2", "Binding of L, with a charge of −1, to give Al(III) with 1 × L, at a net charge of +2", "Binding of NCS⁻, to give Al(III) with n × thiocyanate, at a net charge of +3 − n"], "method": {"solvent": "There are two models of the water, both inside a continuum. The fuller one gives each solute 12 explicit outer waters, beyond any that are bound to its centre. The other has no outer waters. The continuum has no hydrogen bonds, and hydrates small or highly charged ions too weakly, so without outer waters a reaction that neutralises charge is often too favourable by many powers of ten.", "structures": "The learned potential OrbMol-v2, with a cheap continuum and corrections from DFT, searched the number of bound waters, the donors, the protons' places, the shape and the conformation. The lowest forms were then relaxed in B3LYP-D4 by PySCF, in C-PCM water with SMD's radii, with def2-SVP on H to F, def2-TZVP on heavier atoms (less the main groups' f functions), and diffuse functions on N, chalcogens and halogens. They were ranked by their free energy in ωB97M-V, the main method, less 8 kJ/mol for each bound water, which is our estimate of its gain from outer waters. The lowest was given outer waters, as were any close second and any likely form with one or two more bound waters, which may last only among outer ones. The lowest of those was then taken, by that method and the potential's vibrations, or by DFT's own where those were in doubt. It's used in every method. The model with no outer waters uses the form from which that cluster was begun, which needn't be its own lowest. Except under its clusters, a species is described below as it is with no outer waters.", "outer_waters": "The learned potential searched about 250 arrangements of the outer waters on that form, and B3LYP-D4 relaxed the whole of the likeliest cluster in which the solute keeps its protons and ligands. Its vibrations are from one-sided differences of DFT's forces, less the potential's estimate of their anharmonic error. A solute X has the chemical potential of X(H₂O)₁₂, less that of (H₂O)₁₂ at a twelfth of the liquid's concentration. One minimum so stands for the liquid's many arrangements. Bound waters may come off as it relaxes, which leaves more than 12 outer ones, and those further ones are subtracted at water's own chemical potential. The solute's conformation isn't searched again among the waters, so it may keep an inner hydrogen bond that they would really open. A free ligand, or an ion with only water's ligands, usually has the mean of two or three independent searches. Any CCSD(T) value with outer waters is ωB97M-V's, plus what CCSD(T) changes in the reaction without them, in which each proton is for this counted as H₃O⁺ less H₂O. There is none if a species has another form among the waters.", "free_energies": "All methods share the terms for nuclear motion: a rigid rotor with B3LYP-D4's unscaled harmonic vibrations, from differences of its forces, with Grimme's free-rotor entropy for modes under about 100 cm⁻¹. Small imaginary wavenumbers, which waters' nearly free turns often give, count as real. The terms include the spin's multiplicity and the symmetry number, which for a complex and its clusters is that of its donors on the nearest ideal polyhedron, halved if it's chiral and its ligand isn't. A linear complex has the whole molecule's, if that is larger. Other forms, conformers and orbital degeneracy aren't counted. Solutes are at 1 mol/L, and water is the pure liquid.", "energies": "Final energies are single points by PySCF, in the def2-TZVPD basis with density fitting, in SMD's continuum of water at 25 °C, with SMD18's radii for Br and I and at least 2 Å for each metal. Elements past Kr have def2's scalar-relativistic core potentials, and there is no other relativity, no spin–orbit coupling and no counterpoise correction. The second continuum is C-PCM, with 1.2 times the van der Waals radii (1.32 Å for H, and at least 2.4 Å for metals) and no surface tensions. The values in a vacuum are on the same structures. There most ions with two or more negative charges don't bind their last electrons, which only the basis holds in. CCSD(T) is a composite estimate of its basis limit in a vacuum, with ωB97M-V's solvation energy added: Hartree–Fock in quadruple zeta, MP2's correlation extrapolated from triple and quadruple zeta (both by PySCF), and Psi4's DLPNO-CCSD(T) less its local MP2 in triple zeta, with its normal cut-offs, but for a tight one on pairs and looser ones on triples. The bases are jun-cc-pV(n+d)Z for H, B to F and Al to Cl, cc-pwCVnZ for the d block, and aug-cc-pwCVnZ less its highest diffuse shell for the heavier p block, with core potentials from Cu on. The d block's outer cores and the heavier p block's d shells are correlated, and other cores are frozen. On 14 small reactions of ours, the local approximation was 0.014 eV (0.6% of their mean size) from canonical CCSD(T) on average, and at most 0.04 eV (3%), and bound every complex a little too weakly.", "water": "With outer waters, a water molecule's chemical potential is the step from (H₂O)₁₂ to (H₂O)₁₃, by the means of about 16 searches of each. Without them, it's that of one molecule in the continuum, at 55.34 mol/L.", "properties": "Charges, spins and Wiberg's bond orders are of ωB97M-V's orbitals in SMD, in intrinsic atomic orbitals that are built on the free atoms' Hartree–Fock orbitals. The frontier levels are that calculation's too, where the lowest empty one is often a diffuse state, and the dipole is about the centre of mass.", "tests": "Of 464 species that were searched again with twice the starts, 13 came out over 14 kJ/mol lower with outer waters, which is 2.5 powers of ten in a constant, and 13 as much higher. The largest fall was 25 kJ/mol. Of 925 searches of outer waters on ions that had several, 1 ended over 25 kJ/mol above their middle one, or the lower of two. Such a stray is left out, but wouldn't be noticed in a complex with a ligand, which nearly always has only one. In 189 reactions with no outer waters, ωB97M-V/def2-QZVPPD was 2.9 kJ/mol from the main method on average (4.2% of their free energies' mean size). In 189 reactions with no outer waters, ωB97M-V by Psi4 was 0.9 kJ/mol from the main method on average (1.3% of their free energies' mean size).", "runs": "The runs below include those on rival forms, whose warnings needn't apply to the forms that are used."}, "results": [{"model": "with 12 outer waters", "equation": "[Al(H₂O)₆]³⁺ + NCS⁻ ⇌ [Al(NCS)(H₂O)₅]²⁺ + H₂O", "known_error": "Against 553 binding constants that were measured, or follow from measured constants, ωB97M-V's values with 12 outer waters were 2.5 powers of ten off on average (50% of their mean size), with a mean error of +1.8. The other methods' average misses were: PBE0-D3(BJ) 3.3, r²SCAN-D4 2.9, CCSD(T) 2.5 (on 131). Between like-charged cases that differ only in the ion or the ligand, the 2741 changes were off by 67% of their measured mean size, and 92% of the 1754 of a power of ten or more had the right sign. Within one oxidation state, the 2708 changes were off by 67% of their measured mean size, and 92% of the 1736 of a power of ten or more had the right sign. The check of ωB97M-V, whose marks were 2 powers of ten, 50% and 85%, was missed. For the 270 with a ligand that we class, like this one, as binding by one donor, the mean error was +0.3, with a standard deviation of 1.9. For the 51 with this case's charges, the mean error was +0.3, with a standard deviation of 2.1. For the 10 with this ion, the mean error was +3.8, with a standard deviation of 4.7. For the 5 with this ligand, the mean error was +1.3, with a standard deviation of 2.1.", "scatter": "Independent searches of one solute's outer waters scatter by about 6 kJ/mol, which here is a standard deviation of about 1.3 in the value.", "log₁₀ K of binding": {"ωB97M-V": 0.4, "PBE0-D3(BJ)": 1.2, "r²SCAN-D4": 0.9, "CCSD(T)": -0.3}, "agreement": "The 4 methods differ in sign, and span 1.5. They share the structures and the model of the water, whose errors aren't in that spread."}, {"model": "with no outer waters", "equation": "[Al(H₂O)₆]³⁺ + NCS⁻ ⇌ [Al(NCS)(H₂O)₅]²⁺ + H₂O", "known_error": "Against 553 binding constants that were measured, or follow from measured constants, ωB97M-V's values with no outer waters were 9.3 powers of ten off on average (185% of their mean size), with a mean error of +9.3. The other methods' average misses were: PBE0-D3(BJ) 10.0, r²SCAN-D4 10.1, LC-ωPBE-D3(BJ) 10.4, CCSD(T) 9.1 (on 188). Between like-charged cases that differ only in the ion or the ligand, the 2741 changes were off by 121% of their measured mean size, and 93% of the 1754 of a power of ten or more had the right sign. Within one oxidation state, the 2708 changes were off by 120% of their measured mean size, and 93% of the 1736 of a power of ten or more had the right sign. The check of ωB97M-V, whose marks were 2 powers of ten, 50% and 85%, was missed. For the 270 with a ligand that we class, like this one, as binding by one donor, the mean error was +6.9, with a standard deviation of 5.1. For the 51 with this case's charges, the mean error was +10.5, with a standard deviation of 5.4. For the 10 with this ion, the mean error was +20.4, with a standard deviation of 11.9. For the 5 with this ligand, the mean error was +5.2, with a standard deviation of 1.6.", "log₁₀ K of binding": {"ωB97M-V": 7.3, "PBE0-D3(BJ)": 8.8, "r²SCAN-D4": 8.6, "LC-ωPBE-D3(BJ)": 8.2, "CCSD(T)": 6.6}, "agreement": "The 5 methods agree in sign, and span 2.2, or 30% of ωB97M-V's value. They share the structures and the model of the water, whose errors aren't in that spread.", "in_another_continuum": {"ωB97M-V in C-PCM": 9.8}}], "free_energy's_parts_kJ_per_mol": {"ωB97M-V energy in a vacuum": -1153.3, "ωB97M-V SMD solvation": 1108.1, "B3LYP-D4 nuclear motion, with spin and symmetry": 3.6, "total with no outer waters": -41.6, "ωB97M-V change to the model with outer waters": 39.5, "total with 12 outer waters": -2.2}, "species": [{"species": "[Al(H₂O)₆]³⁺", "spin": "singlet", "coordination_number": 6, "shape": "octahedral", "bonds_to_the_centre": [{"donor": "H₂O", "B3LYP-D4_lengths_Å": [1.901, 1.901, 1.902, 1.902, 1.902, 1.903], "ωB97M-V_bond_orders": [0.38, 0.38, 0.38, 0.38, 0.37, 0.38]}], "ωB97M-V_charges_e": {"Al": 1.6, "H₂O, on average": 0.23}, "most_positive_proton": {"on": "O", "ωB97M-V_charge_e": 0.462, "B3LYP-D4_bond_length_Å": 0.973}, "ωB97M-V_levels_eV": {"highest filled": -13.354, "lowest empty": 0.156}, "ωB97M-V_dipole_D": 2.11, "ωB97M-V_SMD_solvation_energy_kJ_per_mol": -1971.8, "CCSD_T1_diagnostic": 0.008, "B3LYP-D4_zero_point_energy_kJ_per_mol": 400.5, "B3LYP-D4_symmetric_stretch_of_the_bonds_to_the_centre_cm⁻¹": 475, "symmetry_number": 24, "searched": {"relaxations by the learned potential": 264, "constitutions ranked by DFT": 7, "forms that DFT began to relax": 2}, "its_clusters_with_outer_waters": [{"hydrogen_bonds_given_to_the_outer_waters": 12, "hydrogen_bonds_taken_from_them": 1, "ωB97M-V_charge_on_them_e": 1.05, "B3LYP-D4_bonds_to_the_centre_Å": {"H₂O": [1.897, 1.899, 1.904, 1.906, 1.91, 1.936]}, "ωB97M-V_chemical_potential_less_that_with_no_outer_waters_kJ_per_mol": -100.9}, {"hydrogen_bonds_given_to_the_outer_waters": 12, "hydrogen_bonds_taken_from_them": 1, "ωB97M-V_charge_on_them_e": 1.06, "B3LYP-D4_bonds_to_the_centre_Å": {"H₂O": [1.897, 1.903, 1.908, 1.912, 1.913, 1.917]}, "ωB97M-V_chemical_potential_less_that_with_no_outer_waters_kJ_per_mol": -102.1}, {"hydrogen_bonds_given_to_the_outer_waters": 12, "hydrogen_bonds_taken_from_them": 1, "ωB97M-V_charge_on_them_e": 1.04, "B3LYP-D4_bonds_to_the_centre_Å": {"H₂O": [1.903, 1.906, 1.907, 1.907, 1.916, 1.925]}, "ωB97M-V_chemical_potential_less_that_with_no_outer_waters_kJ_per_mol": -100.4}]}, {"species": "NCS⁻", "spin": "singlet", "ωB97M-V_most_negative_donor's_charge_e": -0.61, "ωB97M-V_levels_eV": {"highest filled": -8.146, "lowest empty": 1.09}, "ωB97M-V_dipole_D": 2.58, "ωB97M-V_SMD_solvation_energy_kJ_per_mol": -224.2, "CCSD_T1_diagnostic": 0.0158, "B3LYP-D4_zero_point_energy_kJ_per_mol": 22.8, "symmetry_number": 1, "searched": {"relaxations by the learned potential": 88, "constitutions ranked by DFT": 1, "forms that DFT began to relax": 1}, "its_clusters_with_outer_waters": [{"hydrogen_bonds_given_to_the_outer_waters": 0, "hydrogen_bonds_taken_from_them": 6, "ωB97M-V_charge_on_them_e": -0.23, "ωB97M-V_chemical_potential_less_that_with_no_outer_waters_kJ_per_mol": -6.0}, {"hydrogen_bonds_given_to_the_outer_waters": 0, "hydrogen_bonds_taken_from_them": 4, "ωB97M-V_charge_on_them_e": -0.2, "ωB97M-V_chemical_potential_less_that_with_no_outer_waters_kJ_per_mol": -6.0}, {"hydrogen_bonds_given_to_the_outer_waters": 0, "hydrogen_bonds_taken_from_them": 4, "ωB97M-V_charge_on_them_e": -0.2, "ωB97M-V_chemical_potential_less_that_with_no_outer_waters_kJ_per_mol": -1.1}]}, {"species": "[Al(NCS)(H₂O)₅]²⁺", "spin": "singlet", "coordination_number": 6, "shape": "octahedral", "opposite_each_other": ["H₂O and H₂O", "H₂O and H₂O", "H₂O and N of NCS"], "bonds_to_the_centre": [{"donor": "N of NCS", "B3LYP-D4_lengths_Å": [1.874], "ωB97M-V_bond_orders": [0.5]}, {"donor": "H₂O", "B3LYP-D4_lengths_Å": [1.914, 1.915, 1.933, 1.933, 1.934], "ωB97M-V_bond_orders": [0.37, 0.37, 0.35, 0.36, 0.36]}], "ωB97M-V_charges_e": {"Al": 1.52, "NCS": -0.65, "H₂O, on average": 0.23}, "most_positive_proton": {"on": "O", "ωB97M-V_charge_e": 0.459, "B3LYP-D4_bond_length_Å": 0.972}, "ωB97M-V_levels_eV": {"highest filled": -9.103, "lowest empty": 0.246}, "ωB97M-V_dipole_D": 26.69, "ωB97M-V_SMD_solvation_energy_kJ_per_mol": -1057.1, "CCSD_T1_diagnostic": 0.0124, "B3LYP-D4_zero_point_energy_kJ_per_mol": 361.8, "symmetry_number": 4, "searched": {"relaxations by the learned potential": 176, "constitutions ranked by DFT": 10, "forms that DFT began to relax": 6}, "B3LYP-D4_harmonic_wavenumbers_cm⁻¹": "45 47 89 140 157 167 170 182 186 220 225 240 246 266 277 278 296 303 306 328 345 351 372 428 502 508 509 509 531 690 714 719 727 742 922 1581 1584 1591 1600 1603 2154 3726 3727 3728 3730 3734 3799 3799 3800 3801 3801", "B3LYP-D4_atoms_Å": "Al 0.000 0.000 0.000; S -2.183 -4.108 -0.366; C -1.428 -2.694 -0.238; N -0.872 -1.653 -0.143; O 0.843 -0.173 -1.732; O -0.761 0.350 1.743; O 0.869 1.720 0.156; O -1.482 0.913 -0.797; O 1.514 -0.817 0.841; H 1.802 -0.325 -1.805; H 0.582 0.401 -2.473; H -0.217 0.243 2.542; H -1.345 1.114 1.886; H 1.008 2.141 1.022; H 1.615 1.967 -0.416; H -2.142 0.439 -1.331; H -1.405 1.818 -1.145; H 2.371 -0.363 0.912; H 1.685 -1.771 0.762", "its_clusters_with_outer_waters": [{"hydrogen_bonds_given_to_the_outer_waters": 10, "hydrogen_bonds_taken_from_them": 3, "ωB97M-V_charge_on_them_e": 0.82, "B3LYP-D4_bonds_to_the_centre_Å": {"N of NCS": [1.915], "H₂O": [1.897, 1.911, 1.914, 1.938, 1.952]}, "ωB97M-V_chemical_potential_less_that_with_no_outer_waters_kJ_per_mol": -75.1}], "the_first_cluster's_B3LYP-D4_atoms_Å": "Al 0.000 0.000 0.000; S -3.549 -2.928 -0.870; C -2.221 -2.042 -0.617; N -1.273 -1.366 -0.426; O 0.595 0.100 -1.813; O -0.615 -0.047 1.852; O 1.230 1.361 0.484; O -1.327 1.346 -0.430; O 1.342 -1.303 0.407; H 1.444 -0.368 -2.035; H 0.611 0.995 -2.265; H -0.006 0.261 2.581; H -1.512 0.352 2.038; H 1.062 2.000 1.232; H 1.777 1.864 -0.176; H -2.263 1.035 -0.508; H -1.374 2.147 0.155; H 1.966 -1.085 1.164; H 1.050 -2.255 0.550; O 0.775 2.480 -2.957; H -0.027 3.014 -2.847; H 1.429 2.858 -2.325; O -1.265 -2.713 2.654; H -1.043 -1.786 2.425; H -1.031 -2.803 3.590; O -3.961 0.577 -0.292; H -4.208 -0.331 -0.542; H -4.647 1.147 -0.673; O 2.893 -0.786 2.473; H 3.705 -0.305 2.251; H 2.348 -0.153 2.997; O -1.711 3.290 1.415; H -2.303 2.662 1.891; H -2.247 4.072 1.214; O -3.017 1.041 2.255; H -3.526 0.820 1.440; H -3.563 0.768 3.008; O 2.645 3.049 -1.028; H 2.665 3.800 -0.386; H 3.569 2.863 -1.255; O 0.842 3.207 2.365; H 1.400 3.913 1.969; H -0.090 3.405 2.110; O 1.071 0.862 3.715; H 1.074 1.809 3.440; H 0.832 0.842 4.654; O 0.524 -3.769 0.885; H 1.201 -4.297 1.335; H -0.131 -3.527 1.588; O 2.481 4.976 0.948; H 3.317 5.226 1.373; H 2.077 5.817 0.677; O 2.829 -1.362 -2.056; H 3.662 -0.866 -2.078; H 2.667 -1.545 -1.110"}], "run_times": ["a search by a learned potential (OrbMol-v2, with a cheap continuum), with single points by B3LYP-D4 in C-PCM water in PySCF, 3 runs (3 to 22 atoms): 18 to 154 s each on 8 vCPUs (AMD EPYC).", "relaxation of the likeliest forms by B3LYP-D4 in C-PCM water, in PySCF, 2 runs (19 atoms): 181 to 617 s each on 8 vCPUs (AMD EPYC, Intel Xeon).", "a search by a learned potential (OrbMol-v2, with a cheap continuum), with single points and forces by B3LYP-D4 in C-PCM water in PySCF, 2 runs (22 atoms): 209 to 297 s each on 8 vCPUs (AMD EPYC).", "relaxation of the likeliest forms by B3LYP-D4 in C-PCM water, in PySCF, 2 runs (3 atoms): 17 to 25 s each on 4 vCPUs (AMD EPYC).", "vibrations by B3LYP-D4 in C-PCM water, in PySCF, 2 runs (3 atoms): 5 to 11 s each on 4 vCPUs (AMD EPYC).", "def2-TZVPD single points in PySCF, in four functionals in SMD water, and in ωB97M-V also in C-PCM and a vacuum, 6 runs (3 to 19 atoms): 11 to 531 s each on 4 vCPUs (AMD EPYC).", "vibrations by B3LYP-D4 in C-PCM water, in PySCF, 2 runs (19 atoms): 289 to 432 s each on 16 vCPUs (AMD EPYC).", "a search of outer waters by a learned potential (OrbMol-v2, with a cheap continuum), 7 runs (39 to 55 atoms): 402 to 1,161 s each on 32 vCPUs (AMD EPYC, Intel Xeon).", "relaxation with outer waters by B3LYP-D4 in C-PCM water, in PySCF, 7 runs (39 to 55 atoms): 302 to 1,426 s each on 16 vCPUs (AMD EPYC).", "vibrations with outer waters by B3LYP-D4 in C-PCM water, in PySCF, 11 runs (39 to 55 atoms): 837 to 2,727 s each on 32 vCPUs (AMD EPYC).", "def2-TZVPD single points in PySCF, in three functionals in SMD water, 4 runs (55 atoms): 827 to 2,255 s each on 16 vCPUs (AMD EPYC).", "def2-TZVPD single points in PySCF, in three functionals in SMD water, 3 runs (39 atoms): 801 to 912 s each on 8 vCPUs (AMD EPYC)."]}